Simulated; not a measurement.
{"series": "Loss of NH2 from MMe2(NH2)2 as a radical, in the gas", "what_changes": "the central atom, M", "about": "These values are gathered from the members' own records, and the series may have further members that aren't given here. A pair of members is compared in the methods that have both. The methods disagree on it if two put it in opposite orders, each by more than any stated margin, and it's otherwise too close to tell if one is within that margin. Signs are counted likewise. A percentage is null where the mean size is within the margin. Agreement between methods doesn't show that they're right.", "quantities": [{"quantity": "the reaction's enthalpy at 298 K, in kJ/mol", "methods_and_checks": ["Single points, in Gaussian bases, on PBE0-D3(BJ) structures, with shared vibrational and spin–orbit terms. CCSD(T) is in a triple-zeta basis, with MP2's correction to quadruple zeta. A member may never have been made. The check that follows covers only the members that are marked as within it. On 36 measured main-group bond enthalpies (nearly all to H, halogens or alkyls, and none of them to Ga or In), ωB97M-V is off by a mean of 10 kJ/mol (3.1%), and passes the marks that were set beforehand."], "members": [{"member": "SiMe2(NH2)2", "ωB97M-V": 465.4, "PBE0-D3(BJ)": 438.2, "r²SCAN-D4": 428.5, "ωB97M(2)": 464.4, "CCSD(T)": 456.7}, {"member": "GeMe2(NH2)2", "ωB97M-V": 364.2, "PBE0-D3(BJ)": 352.1, "r²SCAN-D4": 339.5, "ωB97M(2)": 373.2, "CCSD(T)": 369.0}, {"member": "SnMe2(NH2)2", "ωB97M-V": 316.5, "PBE0-D3(BJ)": 302.9, "r²SCAN-D4": 289.4, "ωB97M(2)": 323.3, "CCSD(T)": 318.3}], "agreement": {"margin": 4.0, "all methods": {"on_each_member's_sign": {"agree": 3, "disagree": 0}, "on_each_pair's_order": {"agree": 3, "disagree": 0}}, "PBE0-D3(BJ) against ωB97M-V": {"on_each_member's_sign": {"agree": 3, "disagree": 0}, "on_each_pair's_order": {"agree": 3, "disagree": 0}, "mean_difference": -17.6, "mean_absolute_difference_as_percent_of_the_mean_size": 4.6, "mean_absolute_difference_in_changes_between_members_as_percent_of_their_mean_size": 10.1}, "r²SCAN-D4 against ωB97M-V": {"on_each_member's_sign": {"agree": 3, "disagree": 0}, "on_each_pair's_order": {"agree": 3, "disagree": 0}, "mean_difference": -29.6, "mean_absolute_difference_as_percent_of_the_mean_size": 7.7, "mean_absolute_difference_in_changes_between_members_as_percent_of_their_mean_size": 8.2}, "ωB97M(2) against ωB97M-V": {"on_each_member's_sign": {"agree": 3, "disagree": 0}, "on_each_pair's_order": {"agree": 3, "disagree": 0}, "mean_difference": 4.93, "mean_absolute_difference_as_percent_of_the_mean_size": 1.5, "mean_absolute_difference_in_changes_between_members_as_percent_of_their_mean_size": 6.7}, "CCSD(T) against ωB97M-V": {"on_each_member's_sign": {"agree": 3, "disagree": 0}, "on_each_pair's_order": {"agree": 3, "disagree": 0}, "mean_difference": -0.7, "mean_absolute_difference_as_percent_of_the_mean_size": 1.3, "mean_absolute_difference_in_changes_between_members_as_percent_of_their_mean_size": 9.1}}}, {"quantity": "the length of the bond that breaks, in Å", "methods_and_checks": ["Relaxed in PBE0-D3(BJ), in the DFT code. On 33 measured gas-phase bond lengths, PBE0-D3(BJ) is off by a mean of 0.009 Å (0.5%), and passes the marks that were set beforehand."], "members": [{"member": "SiMe2(NH2)2", "PBE0-D3(BJ)": 1.721}, {"member": "GeMe2(NH2)2", "PBE0-D3(BJ)": 1.848}, {"member": "SnMe2(NH2)2", "PBE0-D3(BJ)": 2.045}]}]}